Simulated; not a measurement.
{"material": "In₀.₂₅Al₀.₄₃₇₅Ga₀.₃₁₂₅N/GaN on GaN(0001)", "family": "junctions of wurtzite nitrides and oxides", "design": {"substrate": "GaN", "face": "0001", "first": "In0.25Al0.4375Ga0.3125N", "second": "GaN"}, "junction": "In₀.₂₅Al₀.₄₃₇₅Ga₀.₃₁₂₅N/GaN on GaN(0001)", "substrate": "GaN", "face": "0001", "method": "VASP 6.6.1, with our DFT code for larger cells. Each layer is strained to the substrate's lattice and relaxed in r²SCAN+rVV10. Its band edges are HSE06's, plus the shift that spin–orbit coupling gives the valence edge in r²SCAN. A superlattice of the two, relaxed in r²SCAN, lines them up. An alloy's conduction edge is the centre of its lowest unfolded valley. For the first layer, our DFT code then relaxed the small cell and several random ones of 256 atoms in r²SCAN+rVV10, under the same strain, and calculated their levels in HSE06. The random cells' mean edges take the place of the small cell's. They are lined up with that cell by the mean potential at their atoms. The two programs' energies are matched at the small cell's highest filled and lowest empty levels, and our DFT code's unfolded weights are scaled to match VASP's in the small cell. The superlattice, the spin–orbit shift and the structures that are shown are the small cell's.", "check_against_measurements": {"summary": "Against ten measured wurtzite junctions, all with GaN or ZnO as one side, changes in the barrier for holes were worse than predicting none. That comes from ScAlN on GaN, which missed a second-hand value (Jin et al., 2020, as quoted by Lonergan et al., 2026) by 0.79 eV. Our DFT code gives the same barrier within 0.01, and the cause is unchecked. Scandium was left out of these rules after that was seen. The other nine missed by 0.07 on average, where their measured barriers average only 0.11 and none is over 0.25, so they miss the bar too. Of four barriers for electrons, two came out at about half the measured value, and one at over twice it. Larger barriers are unchecked, and the gaps weren't scored.", "properties": {"barrier for electrons": {"bar": "missed, with only four measured junctions against the six needed, which were 0.18 eV off on barriers that average 0.33", "least_change_taken_as_resolved": "0.35 eV"}, "barrier for holes": {"bar": "missed, with an error in a change of 0.25 eV, or 0.09 without one junction with scandium, where predicting no change has 0.17 and the bar is half of that", "least_change_taken_as_resolved": "0.35 eV"}}, "failed": {"barrier for holes, counting one junction with scandium, which was then left out of the family": "an error in a change of 0.25 eV, against a bar of 0.09 and 0.17 for predicting no change"}}, "limits": "The atoms are at rest and the interfaces abrupt. Each layer is taken as coherent and uniform, whether or not it could be grown so. This method's gaps are mostly too small, by up to about 0.3 eV in cubic III–V compounds, 0.5 in cubic II–VI ones and 0.9 in ZnO, so it can close a narrow gap that is really open. On this polar face the layers' polarisation gives them fields. The barriers are the steps at the interfaces, without those. In the first layer, the small cell lines indium up in a chain, which tends to lift and split its top valence levels. That is why the edges are from larger cells. The splitting and the structures that are shown, the superlattice's too, have the chain, and aren't the random alloy's. The random cells' standard errors are only from the scatter between them, and their edges aren't known to have converged with their size. In the first layer, the highest level of some random cells is a tail state with little of Γ's weight, and their band itself lies lower. The line-up is the mean over two cuts of the alloy's cell, of which the first is shown. The check against measurements was made without the larger cells, so it doesn't test that step.", "definition": "A barrier is the step in energy that a carrier meets in passing from the first layer into the second, as the mean of the superlattice's two interfaces. For electrons it is the second layer's conduction edge less the first's, and for holes the first layer's valence edge less the second's.", "barriers_eV": {"HSE06": {"electrons": 0.264, "holes": -0.098}, "HSE06 with spin–orbit coupling": {"electrons": 0.264, "holes": -0.1}}, "alignment_as_calculated": "of type II, with electrons in the first layer and holes in the second, whose edges lie 2.96 eV apart, though its smaller barrier is near enough to zero for the method's error to change the type", "fields_along_0001_in_the_superlattices_layers_MV_per_cm": [-1.2, 0.6], "first_layer": {"material": "In0.25Al0.4375Ga0.3125N", "cell": "one special quasirandom structure of 32 atoms, and 12 random cells of 256 for its edges", "unstrained_a_by_Vegards_law_A": 3.237, "mean_strain_in_plane_percent": -1.7, "strain_along_growth_axis_percent": 1.42, "mean_tensile_stress_in_plane_GPa": -6.5, "mean_bond_lengths_A": {"Al–N": 1.9, "Ga–N": 1.952, "In–N": 2.095}, "band_gap_eV": {"HSE06": 3.059, "HSE06 with spin–orbit coupling": 3.058}, "standard_errors_of_the_random_cells_mean_eV": {"valence_edge": 0.024, "conduction_edge": 0.007, "gap": 0.029}, "small_cells_HSE06_valleys_above_its_own_conduction_edge_eV": {"Γ": [0.0], "U": [2.1, 2.04, 2.07], "K": [2.66], "M": [3.09, 3.03, 2.99]}, "small_cells_r2SCAN_splitting_of_top_two_valence_bands_by_strain_and_its_low_symmetry_eV": 0.086, "small_cells_own_highest_level_above_the_valence_edge_eV": 0.205, "structure_before_relaxing": {"cell_A": [[6.364, 0.0, 0.0], [-3.182, 5.511, 0.0], [0.0, 0.0, 10.552]], "symbols": ["In", "N", "Ga", "N", "Ga", "N", "Al", "N", "Ga", "N", "Al", "N", "In", "N", "Al", "N", "Al", "N", "Al", "N", "Ga", "N", "In", "N", "Al", "N", "Al", "N", "In", "N", "Ga", "N"], "positions_A": [[0.0, 1.837, 1.319], [0.0, 1.837, 3.297], [1.591, 0.919, 3.957], [1.591, 0.919, 0.66], [0.0, 1.837, 6.595], [0.0, 1.837, 8.573], [1.591, 0.919, 9.233], [1.591, 0.919, 5.935], [-1.591, 4.593, 1.319], [-1.591, 4.593, 3.297], [0.0, 3.674, 3.957], [0.0, 3.674, 0.66], [-1.591, 4.593, 6.595], [-1.591, 4.593, 8.573], [0.0, 3.674, 9.233], [0.0, 3.674, 5.935], [3.182, 1.837, 1.319], [3.182, 1.837, 3.297], [4.773, 0.919, 3.957], [4.773, 0.919, 0.66], [3.182, 1.837, 6.595], [3.182, 1.837, 8.573], [4.773, 0.919, 9.233], [4.773, 0.919, 5.935], [1.591, 4.593, 1.319], [1.591, 4.593, 3.297], [3.182, 3.674, 3.957], [3.182, 3.674, 0.66], [1.591, 4.593, 6.595], [1.591, 4.593, 8.573], [3.182, 3.674, 9.233], [3.182, 3.674, 5.935]]}, "structure_after_relaxing": {"cell_A": [[6.364, 0.0, 0.0], [-3.182, 5.511, 0.0], [0.0, 0.0, 10.592]], "symbols": ["In", "N", "Ga", "N", "Ga", "N", "Al", "N", "Ga", "N", "Al", "N", "In", "N", "Al", "N", "Al", "N", "Al", "N", "Ga", "N", "In", "N", "Al", "N", "Al", "N", "In", "N", "Ga", "N"], "positions_A": [[0.038, 1.837, 1.381], [-0.036, 1.844, 3.476], [1.601, 0.915, 3.975], [1.738, 0.906, 0.569], [0.002, 1.861, 6.565], [0.121, 1.923, 8.586], [1.608, 0.948, 9.262], [1.59, 1.002, 5.91], [-1.565, 4.609, 1.306], [-1.587, 4.563, 3.292], [-0.008, 3.673, 3.937], [0.05, 3.789, 0.615], [-1.609, 4.57, 6.673], [-1.566, 4.605, 8.812], [0.015, 3.674, 9.325], [-0.018, 3.588, 5.785], [3.175, 1.823, 1.373], [3.197, 1.839, 3.27], [4.748, 0.92, 3.948], [4.652, 0.844, 0.834], [3.171, 1.862, 6.555], [3.058, 1.894, 8.525], [4.758, 0.946, 9.314], [4.762, 1.019, 5.862], [1.576, 4.584, 1.38], [1.577, 4.587, 3.308], [3.179, 3.656, 3.866], [3.147, 3.644, 0.765], [1.603, 4.571, 6.604], [1.57, 4.466, 8.711], [3.168, 3.65, 9.373], [3.194, 3.569, 5.725]]}}, "second_layer": {"material": "GaN", "cell": "four atoms", "unstrained_a_by_Vegards_law_A": 3.182, "mean_strain_in_plane_percent": 0.0, "strain_along_growth_axis_percent": -0.0, "mean_tensile_stress_in_plane_GPa": 0.0, "mean_bond_lengths_A": {"Ga–N": 1.947}, "band_gap_eV": {"HSE06": 3.224, "HSE06 with spin–orbit coupling": 3.223}, "HSE06_valleys_above_conduction_edge_eV": {"Γ": [-0.0], "U": [2.18, 2.18, 2.18], "K": [3.11], "M": [3.15, 3.15, 3.15]}, "r2SCAN_splitting_of_top_two_valence_bands_eV": 0.004, "structure_before_relaxing": {"cell_A": [[3.182, 0.0, 0.0], [-1.591, 2.756, 0.0], [0.0, 0.0, 5.181]], "symbols": ["Ga", "N", "Ga", "N"], "positions_A": [[0.0, 1.837, 1.295], [0.0, 1.837, 3.238], [1.591, 0.919, 3.886], [1.591, 0.919, 0.648]]}, "structure_after_relaxing": {"cell_A": [[3.182, 0.0, 0.0], [-1.591, 2.756, 0.0], [0.0, 0.0, 5.181]], "symbols": ["Ga", "N", "Ga", "N"], "positions_A": [[0.0, 1.837, 1.291], [0.0, 1.837, 3.243], [1.591, 0.919, 3.881], [1.591, 0.919, 0.652]]}}, "superlattice_before_relaxing": {"cell_A": [[6.364, 0.0, 0.0], [-3.182, 5.511, 0.0], [0.0, 0.0, 31.431]], "symbols": ["In", "N", "Ga", "N", "Ga", "N", "Al", "N", "Ga", "N", "Al", "N", "In", "N", "Al", "N", "Al", "N", "Al", "N", "Ga", "N", "In", "N", "Al", "N", "Al", "N", "In", "N", "Ga", "N", "In", "N", "Ga", "N", "Ga", "N", "Al", "N", "Al", "N", "Al", "N", "Al", "N", "Al", "N", "Ga", "N", "Ga", "N", "Ga", "N", "Ga", "N", "Ga", "N", "Ga", "N", "Ga", "N", "Ga", "N", "Ga", "N", "Ga", "N", "Ga", "N", "Ga", "N", "Ga", "N", "Ga", "N", "Ga", "N", "Ga", "N", "Ga", "N", "Ga", "N", "Ga", "N", "Ga", "N", "Ga", "N", "Ga", "N", "Ga", "N", "Ga", "N"], "positions_A": [[0.038, 1.837, 1.381], [-0.036, 1.844, 3.476], [1.601, 0.915, 3.975], [1.738, 0.906, 0.569], [0.002, 1.861, 6.565], [0.121, 1.923, 8.586], [1.608, 0.948, 9.262], [1.59, 1.002, 5.91], [-1.565, 4.609, 1.306], [-1.587, 4.563, 3.292], [-0.008, 3.673, 3.937], [0.05, 3.789, 0.615], [-1.609, 4.57, 6.673], [-1.566, 4.605, 8.812], [0.015, 3.674, 9.325], [-0.018, 3.588, 5.785], [3.175, 1.823, 1.373], [3.197, 1.839, 3.27], [4.748, 0.92, 3.948], [4.652, 0.844, 0.834], [3.171, 1.862, 6.555], [3.058, 1.894, 8.525], [4.758, 0.946, 9.314], [4.762, 1.019, 5.862], [1.576, 4.584, 1.38], [1.577, 4.587, 3.308], [3.179, 3.656, 3.866], [3.147, 3.644, 0.765], [1.603, 4.571, 6.604], [1.57, 4.466, 8.711], [3.168, 3.65, 9.373], [3.194, 3.569, 5.725], [0.038, 1.837, 11.973], [-0.036, 1.844, 14.068], [1.601, 0.915, 14.567], [1.738, 0.906, 11.161], [-1.565, 4.609, 11.898], [-1.587, 4.563, 13.884], [-0.008, 3.673, 14.529], [0.05, 3.789, 11.207], [3.175, 1.823, 11.965], [3.197, 1.839, 13.862], [4.748, 0.92, 14.54], [4.652, 0.844, 11.426], [1.576, 4.584, 11.972], [1.577, 4.587, 13.9], [3.179, 3.656, 14.458], [3.147, 3.644, 11.357], [0.0, 1.837, 17.179], [-0.0, 1.837, 19.131], [1.591, 0.919, 19.769], [1.591, 0.919, 16.54], [0.0, 1.837, 22.36], [-0.0, 1.837, 24.312], [1.591, 0.919, 24.95], [1.591, 0.919, 21.721], [0.0, 1.837, 27.54], [-0.0, 1.837, 29.492], [1.591, 0.919, 30.131], [1.591, 0.919, 26.902], [-1.591, 4.593, 17.179], [-1.591, 4.593, 19.131], [-0.0, 3.674, 19.769], [0.0, 3.674, 16.54], [-1.591, 4.593, 22.36], [-1.591, 4.593, 24.312], [-0.0, 3.674, 24.95], [0.0, 3.674, 21.721], [-1.591, 4.593, 27.54], [-1.591, 4.593, 29.492], [-0.0, 3.674, 30.131], [0.0, 3.674, 26.902], [3.182, 1.837, 17.179], [3.182, 1.837, 19.131], [4.773, 0.919, 19.769], [4.773, 0.919, 16.54], [3.182, 1.837, 22.36], [3.182, 1.837, 24.312], [4.773, 0.919, 24.95], [4.773, 0.919, 21.721], [3.182, 1.837, 27.54], [3.182, 1.837, 29.492], [4.773, 0.919, 30.131], [4.773, 0.919, 26.902], [1.591, 4.593, 17.179], [1.591, 4.593, 19.131], [3.182, 3.674, 19.769], [3.182, 3.674, 16.54], [1.591, 4.593, 22.36], [1.591, 4.593, 24.312], [3.182, 3.674, 24.95], [3.182, 3.674, 21.721], [1.591, 4.593, 27.54], [1.591, 4.593, 29.492], [3.182, 3.674, 30.131], [3.182, 3.674, 26.902]]}, "superlattice_after_relaxing": {"cell_A": [[6.364, 0.0, 0.0], [-3.182, 5.511, 0.0], [0.0, 0.0, 31.431]], "symbols": ["In", "N", "Ga", "N", "Ga", "N", "Al", "N", "Ga", "N", "Al", "N", "In", "N", "Al", "N", "Al", "N", "Al", "N", "Ga", "N", "In", "N", "Al", "N", "Al", "N", "In", "N", "Ga", "N", "In", "N", "Ga", "N", "Ga", "N", "Al", "N", "Al", "N", "Al", "N", "Al", "N", "Al", "N", "Ga", "N", "Ga", "N", "Ga", "N", "Ga", "N", "Ga", "N", "Ga", "N", "Ga", "N", "Ga", "N", "Ga", "N", "Ga", "N", "Ga", "N", "Ga", "N", "Ga", "N", "Ga", "N", "Ga", "N", "Ga", "N", "Ga", "N", "Ga", "N", "Ga", "N", "Ga", "N", "Ga", "N", "Ga", "N", "Ga", "N", "Ga", "N"], "positions_A": [[0.004, 1.826, 1.351], [-0.028, 1.846, 3.462], [1.617, 0.924, 3.959], [1.731, 0.879, 0.662], [0.014, 1.865, 6.566], [0.128, 1.928, 8.603], [1.613, 0.953, 9.281], [1.601, 1.008, 5.906], [-1.572, 4.593, 1.348], [-1.578, 4.559, 3.32], [0.009, 3.675, 3.931], [0.048, 3.799, 0.665], [-1.599, 4.574, 6.669], [-1.56, 4.612, 8.82], [0.019, 3.68, 9.338], [-0.002, 3.591, 5.786], [3.196, 1.817, 1.335], [3.228, 1.841, 3.249], [4.765, 0.927, 3.955], [4.652, 0.835, 0.679], [3.179, 1.865, 6.563], [3.064, 1.896, 8.543], [4.765, 0.955, 9.341], [4.772, 1.025, 5.871], [1.587, 4.601, 1.356], [1.593, 4.603, 3.295], [3.188, 3.656, 3.866], [3.149, 3.65, 0.752], [1.612, 4.578, 6.616], [1.574, 4.476, 8.73], [3.174, 3.656, 9.385], [3.197, 3.57, 5.731], [0.042, 1.851, 12.014], [-0.039, 1.86, 14.122], [1.601, 0.908, 14.597], [1.738, 0.913, 11.193], [-1.565, 4.611, 11.923], [-1.59, 4.558, 13.919], [-0.005, 3.693, 14.583], [0.051, 3.796, 11.227], [3.175, 1.835, 11.997], [3.194, 1.857, 13.907], [4.743, 0.906, 14.554], [4.656, 0.854, 11.465], [1.579, 4.586, 11.991], [1.576, 4.58, 13.92], [3.171, 3.674, 14.521], [3.149, 3.65, 11.375], [-0.024, 1.841, 17.113], [-0.014, 1.838, 19.079], [1.579, 0.92, 19.727], [1.589, 0.914, 16.534], [-0.006, 1.833, 22.344], [-0.003, 1.831, 24.304], [1.587, 0.913, 24.957], [1.583, 0.916, 21.69], [-0.0, 1.83, 27.575], [0.002, 1.829, 29.548], [1.615, 0.903, 30.153], [1.589, 0.912, 26.918], [-1.607, 4.583, 17.142], [-1.604, 4.588, 19.095], [-0.008, 3.672, 19.735], [-0.012, 3.69, 16.472], [-1.596, 4.591, 22.343], [-1.592, 4.588, 24.304], [-0.004, 3.667, 24.956], [-0.006, 3.671, 21.694], [-1.595, 4.582, 27.559], [-1.597, 4.578, 29.516], [0.01, 3.689, 30.155], [-0.0, 3.665, 26.917], [3.18, 1.848, 17.136], [3.176, 1.842, 19.092], [4.765, 0.918, 19.737], [4.747, 0.911, 16.454], [3.174, 1.831, 22.344], [3.178, 1.829, 24.304], [4.771, 0.914, 24.954], [4.766, 0.915, 21.696], [3.184, 1.836, 27.553], [3.188, 1.841, 29.505], [4.757, 0.897, 30.161], [4.776, 0.913, 26.913], [1.584, 4.593, 17.126], [1.585, 4.591, 19.085], [3.171, 3.674, 19.747], [3.172, 3.677, 16.431], [1.582, 4.59, 22.347], [1.586, 4.588, 24.306], [3.18, 3.668, 24.944], [3.174, 3.671, 21.703], [1.597, 4.584, 27.551], [1.605, 4.581, 29.502], [3.181, 3.666, 30.192], [3.184, 3.668, 26.899]]}, "run_times": ["r²SCAN+rVV10 relaxation of the 32-atom cell in our DFT code (32 atoms): 16 s on 16 vCPUs (AMD EPYC).", "HSE06 levels of the 32-atom cell in our DFT code (32 atoms): 58 s on 16 vCPUs (Intel Xeon).", "r²SCAN+rVV10 relaxation of a random cell of 256 atoms in our DFT code, 12 runs (256 atoms): 121 to 390 s each on 32 vCPUs (AMD EPYC, Intel Xeon).", "HSE06 levels of a random cell of 256 atoms in our DFT code, 6 runs (256 atoms): 106 to 371 s each on 32 vCPUs (AMD EPYC, Intel Xeon).", "HSE06 levels of a random cell of 256 atoms in our DFT code, 6 runs (256 atoms): 16 to 28 s each on one H100."]}